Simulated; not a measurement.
{"formula": "Ba3Se", "space_group": "R-3m", "property": "electric field gradients and quadrupole couplings", "method": {"name": "r²SCAN+rVV10", "program": "dft", "known_error": "These runs use the DFT code's usual PAW data, as the ground state did."}, "notes": ["The gradients are for atoms at rest. Vzz is the tensor's principal value of largest size. A coupling is the size of eQVzz/h, for the isotope's tabulated quadrupole moment Q (Stone, IAEA, INDC(NDS)-0833, 2021). A site's number counts its element's sites in the structure's order.", "The remaining notes are on the crystal's structure and ground state.", "r²SCAN+rVV10 can give a metal moments that are too large, or that the real one lacks, and can choose the wrong order."], "caution": "Some of these results are doubtful; see the notes after them.", "values": {"sites": {"Ba1": {"Vzz_1e21_V_per_m2": -5.98, "asymmetry": 0.69, "Vzz_axis": "along c", "isotope": "137Ba", "quadrupole_coupling_size_MHz": 34.1, "highest_NQR_line_MHz": 18.4}, "Ba2": {"Vzz_1e21_V_per_m2": -4.96, "asymmetry": 0.07, "Vzz_axis": "along c", "isotope": "137Ba", "quadrupole_coupling_size_MHz": 28.3, "highest_NQR_line_MHz": 14.2}, "Se": {"Vzz_1e21_V_per_m2": 1.58, "asymmetry": 0.46}}}, "structure": {"cell": {"a": 4.572, "c": 35.138}, "sites": [["Ba", "3a", 0, 0, 0], ["Ba", "6c", 0, 0, 0.2215], ["Se", "3b", 0, 0, 0.5]], "relaxed_in": "r²SCAN+rVV10", "starting_structure": "a calculated one from the Alexandria database"}, "ground_state": {"method": "r²SCAN+rVV10", "program": "dft", "energy_above_hull_meV_per_atom": null, "magnetic_order": "antiferromagnetic"}, "notes_on_the_results": {"notes": ["At Se, a coarser mesh of k-points may change the gradient by up to a quarter, or by 0.04 × 10²¹ V/m² where it is small.", "The gradients are those of the magnetic state, whose order, uneven filling of the orbitals or slight distortion can give a site a gradient or an asymmetry that the structure's symmetry forbids. Where it makes a site's atoms differ, the largest is given. Vzz runs from −4.96 to −4.76 at Ba2 and from +0.91 to +1.58 at Se. An NQR line leaves out the hyperfine field of that order, which would split it.", "The remaining notes are on the crystal's structure and ground state.", "In its magnetic order, a distortion strains the crystal by up to 0.4% and shifts atoms by up to 0.05 Å, which is averaged out in the structure that is given.", "We don't give the energy above the hull, which is in doubt."]}, "run_times": {"this_property": ["r²SCAN+rVV10 single point with electric field gradients (16 atoms, 216 k-points, spin-polarised): 4.6 min on 16 vCPUs (Intel Xeon).", "r²SCAN+rVV10 single point with electric field gradients on a coarser k-mesh as a check (16 atoms, 144 k-points, spin-polarised): 91 s on 16 vCPUs (Intel Xeon).", "Together these used 97 vCPU-minutes."]}}